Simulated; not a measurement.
{"formula": "MoP", "space_group": "I4_1md", "property": "phonon-limited electrical resistivity", "method": {"name": "Harmonic phonons and their coupling to the electrons by linear response in r²SCAN, without spin–orbit coupling, and then the Boltzmann equation, whose result our own script scales to the converged plasma energy", "program": "dft", "known_error": "In our tests it gave 0.35 to 1.6 times the measured resistivities of 37 compounds, and typically 0.85 times."}, "notes": ["The mesh of phonons stands for a supercell 11 Å wide. The electrons' smearing of 0.4 eV, with which the phonons were calculated, can hide a weak charge-density wave. For the sums over the Fermi surface, the phonons and their coupling were interpolated onto a much denser mesh.", "The resistivity that is given without an axis is the inverse of the conductivity's mean over directions, the mean free path is a mean too, and the plasma energy a root mean square.", "In our tests on 20 superconductors, λ in r²SCAN was typically 1.5 times the value inferred from experiment."], "caution": "Some of these results are doubtful; see the notes after them.", "values": {"resistivity_300K_microohm_cm": 28, "resistivity_by_axis_300K_microohm_cm": {"a": 30, "c": 24}, "resistivity_rise_300K_percent_per_K": 0.4, "resistivity_77K_microohm_cm": 2.7, "resistivity_of_8nm_wire_along_best_of_three_axes_300K_microohm_cm": 33, "current_weighted_mean_free_path_300K_nm": 4.5, "drude_lifetime_300K_fs": 8.3, "electronic_thermal_conductivity_by_wiedemann_franz_300K_W_per_m_K": 26, "plasma_energy_eV": 4.6, "plasma_energy_by_axis_eV": {"a": 4.5, "c": 4.8}, "root_mean_square_fermi_speed_1e6_m_per_s": 0.43, "states_of_both_spins_at_fermi_level_per_eV_per_atom": 0.64, "electron_phonon_coupling_lambda": 0.56, "transport_electron_phonon_coupling": 0.61, "phonon_energy_below_which_half_of_the_transport_coupling_lies_meV": 24, "phonon_energy_below_which_half_of_the_resistivity_at_77K_lies_meV": 21}, "structure": {"cell": {"a": 3.211, "c": 11.209}, "sites": [["Mo", "4a", 0, 0, 0], ["P", "4a", 0, 0, 0.4178]], "relaxed_in": "r²SCAN", "starting_structure": "a calculated one from the Alexandria database"}, "ground_state": {"method": "r²SCAN", "program": "dft", "energy_above_hull_meV_per_atom": 46, "magnetic_order": "none"}, "notes_on_the_results": {"notes": ["The density of states is averaged over much less than 0.1 eV, and a mean over that range differs from it.", "In μΩ cm, the resistivity is 1207 times the transport coupling, λ_tr, over the square of the plasma energy in eV, times 0.90 for how fully 300 K excites the phonons, and times 0.89 for the rest: the current favours the states that scatter least, and the bands change within kT of the Fermi level. The rise with temperature and the value at 77 K are by Ziman's formula, which at 77 K lay 10 to 80% above the full Boltzmann equation in our tests.", "The wire is a square one along c, the best of three directions at right angles, whose walls scatter every electron diffusely. Wires in other directions may differ: in our two tests on cubic metals, they gave up to 7% more in NiAl, and about twice as much in ReO₃.", "The mean free path isn't scaled to the converged plasma energy, and its convergence with the mesh for the Fermi surface wasn't checked. With an eighth of the points on the mesh for the Fermi surface, the resistivity comes out within 1%, and the wire's differs by under 1%. The full mesh's density of states is within 3% of the converged one. The phonons' own mesh wasn't refined. The phonons were calculated directly at none of the wavevectors that would double the primitive cell, so an instability there could be missed.", "The remaining notes are on the crystal's structure and ground state.", "The crystal lies 46 meV per atom above another structure of this formula, a measured one (COD 1539074) in space group P-6m2."]}, "run_times": {"this_property": ["r²SCAN single point (4 atoms, 147 k-points): 4 s on 4 vCPUs (Intel Xeon).", "r²SCAN relaxation (4 atoms, 800 k-points, 3 steps): 14 s on 4 vCPUs (Intel Xeon).", "r²SCAN relaxation (4 atoms, 3,888 k-points, 3 steps): 5 s on 16 vCPUs (AMD EPYC).", "r²SCAN DFPT electron–phonon coupling with its ground state, Boltzmann resistivity and Eliashberg equations (4 atoms, 675 k-points, 25-point q-mesh, 12,800-point fine k- and q-mesh): 68 min on 16 vCPUs (Intel Xeon).", "Together these used 18 vCPU-hours."]}}